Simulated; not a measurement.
{"material": "Lu₅Si₃ on InAs(110)", "family": "metallic compounds on III–V and II–VI semiconductors", "design": {"semiconductor": "InAs", "face": "(110)", "contact": "Lu5Si3"}, "name": "Lu₅Si₃ on InAs(110)", "semiconductor": "InAs", "semiconductor_face": "(110)", "contact": "Lu5Si3", "contact_structure": "relaxed from COD 7222809", "contact_space_group": "P6_3/mcm", "spin": "none, so any magnetic order is left out", "terminating_element": null, "segregated_element": null, "method": "Periodic cells of alternating semiconductor and contact, each with two interfaces and its own orientation of the contact, which takes the strain. The learned potential PET-MAD chose each cell's endings and arrangement. Our DFT code then relaxed all but the semiconductor's middle in r²SCAN (PAW, 480 eV). A barrier joins r²SCAN's Fermi level to the bulk's HSE06 band edges through the electrostatic potential in that middle, with spin–orbit coupling in the valence edge. It and the interface energy are means of the cell's two interfaces. The interface energy is against the bulk semiconductor and the strained contact, whose strain energy is the learned potential's, at the chemical potentials given, which are in the middle of any range that is left free, and against the pure element for any added atoms. That with no reservoir has each cell at the potentials that favour it least, of those that the two crystals allow. A relaxation has settled once its forces are under 0.12 eV/Å and the next step promises under 0.03 eV, or once they are under 0.35 eV/Å and two steps have gained under 0.03 eV.", "check_against_measurements": {"summary": "This method failed its comparison with measurements on such contacts. Against 47 published barriers of cleanly laid contacts on III–V crystals, nearly all pure metals and two on an antimony-covered face, it was 0.30 eV off (root mean square), and 0.19 eV too low on average. The difference between two contacts on one crystal was 0.22 eV off, which is worse than the 0.17 eV of predicting none, though the difference between two semiconductors under one metal did beat that. These compounds, the ordered alloys and interface energies are unchecked. So these values are this method's, and aren't known to be a real contact's.", "properties": {}}, "known_limit": "Where our DFT code holds a lanthanide's 4f shell in the core, it uses pslibrary's PAW files with an added f projector. That projector was set by agreement with VASP, so a repeat in VASP isn't wholly independent.", "notes": ["arsenic's chemical potential is against its layers as r²SCAN relaxed them, which lie much further apart than in grey arsenic", "the 4f electrons of Lu are held in the core, as for a trivalent atom", "every interface is clean and at 0 K; the search lets the outer 3 to 4 Å of each crystal mix, which for a reactive metal can take up most or all of the contact, as that may be only 11 Å thick", "the search is short and can miss the lowest arrangement, and the barriers have no image lowering or band bending", "the k-mesh is shifted to leave out the zone's centre, so states at a band's very edge aren't sampled; a negative barrier means that the Fermi level lies in the band, and its size is rough", "VASP supplied the band edges' small steps from the k-mesh to the true extrema, and the spin–orbit shift"], "caution": "Some of these results are doubtful; see the notes after them.", "electron_barrier_eV": -0.58, "hole_barrier_eV": 0.83, "hse06_band_gap_eV": 0.25, "interface_energy_J_per_m2": -0.57, "interface_energy_with_no_reservoir_J_per_m2": 0.0, "values_are": "means over the cells", "cells_without_a_result": 0, "barrier_standard_error_eV": 0.14, "barrier_standard_error_is": "from the 0.14 eV by which such a contact's cells usually scatter", "chemical_potentials_against_the_elements_eV": {"In": -0.39, "As": -0.39, "Lu": -0.64, "Si": -1.06}, "cells": [{"contact_face": "(10-10)", "contact_strains_percent": [5.4, -0.5], "area_angstrom2": 52.8, "formula": "As23In22Lu27Si13", "electron_barrier_eV": -0.58, "hole_barrier_eV": 0.83, "interface_energy_J_per_m2": -0.57, "rough_electron_barriers_at_the_semiconductors_upper_and_lower_faces_from_the_field_in_its_middle_eV": [-0.72, -0.44], "k_mesh": [4, 4, 1], "largest_force_eV_per_angstrom": 0.09, "relaxation_settled": true, "thickest_mixed_layer_angstrom": 4.4, "contact_atoms": 40, "contact_atoms_over_3.6_angstrom_from_the_semiconductors": 22, "structure_from_the_learned_potential": {"lattice_angstrom": [[0.0, 6.108, 0.0], [-8.638, 0.0, 0.0], [-1.475, 2.919, 41.019]], "species": ["Si", "Lu", "Lu", "Si", "As", "Lu", "Lu", "In", "Lu", "As", "As", "In", "Lu", "In", "In", "As", "In", "As", "In", "As", "In", "As", "In", "As", "In", "As", "In", "As", "In", "As", "In", "As", "In", "As", "In", "As", "In", "As", "In", "As", "In", "As", "As", "In", "In", "As", "In", "As", "As", "Lu", "In", "In", "As", "Lu", "Lu", "As", "Si", "Lu", "Lu", "Lu", "Lu", "Si", "Si", "Si", "Si", "Lu", "Lu", "Lu", "Lu", "Si", "Si", "Lu", "Lu", "Lu", "Lu", "Lu", "Lu", "Si", "Si", "Si", "Si", "Lu", "Lu", "Lu", "Lu"], "cartesian_positions_angstrom": [[-6.495, 3.17, -14.327], [-5.354, 0.114, -14.308], [-0.904, 3.125, -14.199], [-8.453, 0.107, -14.214], [-3.07, 4.686, -13.905], [-4.457, 2.935, -12.385], [-1.972, 0.308, -12.088], [-7.493, 1.733, -12.195], [-7.341, 4.768, -11.954], [-5.054, 0.219, -11.556], [-0.671, 5.014, -9.993], [-2.649, 2.97, -10.025], [-8.276, 2.512, -9.367], [-5.324, 4.129, -9.575], [-4.272, 5.978, -7.684], [-6.406, 1.601, -7.633], [-8.603, 6.057, -7.514], [-2.098, 1.655, -7.682], [-2.16, 3.054, -5.399], [-4.319, 4.581, -5.399], [-6.478, 3.054, -5.399], [0.0, 4.581, -5.399], [0.0, 0.0, -3.239], [-2.16, 1.527, -3.239], [-4.319, 0.0, -3.239], [-6.478, 1.527, -3.239], [-6.478, 3.054, -1.08], [0.0, 4.581, -1.08], [-2.16, 3.054, -1.08], [-4.319, 4.581, -1.08], [-4.319, 0.0, 1.08], [-6.478, 1.527, 1.08], [0.0, 0.0, 1.08], [-2.16, 1.527, 1.08], [-2.16, 3.054, 3.239], [-4.319, 4.581, 3.239], [-6.478, 3.054, 3.239], [0.0, 4.581, 3.239], [0.0, 0.0, 5.399], [-2.16, 1.527, 5.399], [-4.319, 0.0, 5.399], [-6.478, 1.527, 5.399], [-4.347, 4.509, 7.497], [-2.115, 3.088, 7.502], [-6.557, 3.065, 7.517], [-8.626, 4.717, 7.699], [-4.711, 5.918, 9.641], [-2.336, 1.343, 9.696], [-6.436, 1.918, 9.942], [-8.49, 0.164, 10.079], [-1.134, 3.611, 10.683], [-4.112, 2.186, 11.681], [-4.693, 4.773, 12.085], [-7.05, 3.143, 12.581], [-2.256, 6.056, 12.736], [-8.028, 6.053, 12.914], [-1.244, 2.921, 13.173], [-5.661, 0.027, 14.395], [-3.539, 3.089, 14.553], [-0.289, 4.544, 15.196], [-0.255, 1.484, 15.23], [-6.284, 3.036, 15.408], [-2.95, 6.096, 15.492], [-1.97, 3.033, 17.076], [-7.203, 6.065, 17.033], [-4.618, 1.506, 17.434], [-4.615, 4.564, 17.432], [-1.352, 6.077, 18.074], [-7.87, 3.035, 18.077], [-3.635, 6.092, 19.774], [-5.581, 3.03, 19.77], [-6.785, 6.083, 19.781], [-2.443, 3.018, 19.797], [-1.336, 6.074, 21.488], [-7.882, 3.019, 21.492], [-4.599, 1.508, 22.115], [-4.609, 4.563, 22.087], [-7.257, 6.107, 22.524], [-1.974, 3.024, 22.539], [-6.272, 3.052, 23.999], [-2.927, 6.066, 24.052], [-0.332, 1.503, 24.479], [-0.311, 4.56, 24.411], [-5.679, 6.072, 25.038], [-3.55, 3.094, 25.083]]}, "structure_relaxed_in_r2scan": {"lattice_angstrom": [[0.0, 6.108, 0.0], [-8.638, 0.0, 0.0], [-1.529, 2.936, 41.053]], "species": ["Si", "Lu", "Lu", "Si", "As", "Lu", "Lu", "In", "Lu", "As", "As", "In", "Lu", "In", "In", "As", "In", "As", "In", "As", "In", "As", "In", "As", "In", "As", "In", "As", "In", "As", "In", "As", "In", "As", "In", "As", "In", "As", "In", "As", "In", "As", "As", "In", "In", "As", "In", "As", "As", "Lu", "In", "In", "As", "Lu", "Lu", "As", "Si", "Lu", "Lu", "Lu", "Lu", "Si", "Si", "Si", "Si", "Lu", "Lu", "Lu", "Lu", "Si", "Si", "Lu", "Lu", "Lu", "Lu", "Lu", "Lu", "Si", "Si", "Si", "Si", "Lu", "Lu", "Lu", "Lu"], "cartesian_positions_angstrom": [[-6.464, 3.188, -14.337], [-5.295, 0.111, -14.279], [-0.89, 3.113, -14.238], [-8.388, 0.062, -14.236], [-3.027, 4.686, -13.889], [-4.372, 2.918, -12.413], [-2.032, 0.309, -12.117], [-7.482, 1.754, -12.272], [-7.286, 4.804, -11.934], [-5.066, 0.276, -11.503], [-0.643, 5.02, -9.976], [-2.591, 2.92, -10.031], [-8.226, 2.501, -9.474], [-5.276, 4.029, -9.597], [-4.38, 5.957, -7.719], [-6.455, 1.604, -7.597], [-8.666, 6.099, -7.511], [-2.181, 1.613, -7.642], [-2.16, 3.054, -5.399], [-4.319, 4.581, -5.399], [-6.478, 3.054, -5.399], [0.0, 4.581, -5.399], [0.0, 0.0, -3.239], [-2.16, 1.527, -3.239], [-4.319, 0.0, -3.239], [-6.478, 1.527, -3.239], [-6.478, 3.054, -1.08], [0.0, 4.581, -1.08], [-2.16, 3.054, -1.08], [-4.319, 4.581, -1.08], [-4.319, 0.0, 1.08], [-6.478, 1.527, 1.08], [0.0, 0.0, 1.08], [-2.16, 1.527, 1.08], [-2.16, 3.054, 3.239], [-4.319, 4.581, 3.239], [-6.478, 3.054, 3.239], [0.0, 4.581, 3.239], [0.0, 0.0, 5.399], [-2.16, 1.527, 5.399], [-4.319, 0.0, 5.399], [-6.478, 1.527, 5.399], [-4.355, 4.497, 7.477], [-2.131, 3.069, 7.54], [-6.579, 3.071, 7.541], [-8.653, 4.713, 7.679], [-4.673, 5.934, 9.622], [-2.303, 1.35, 9.682], [-6.408, 1.896, 9.925], [-8.494, 0.171, 10.062], [-1.094, 3.654, 10.716], [-4.097, 2.187, 11.669], [-4.694, 4.806, 12.074], [-7.035, 3.128, 12.552], [-2.248, 6.044, 12.716], [-8.025, 6.08, 12.926], [-1.238, 2.935, 13.16], [-5.627, 0.034, 14.391], [-3.561, 3.103, 14.504], [-0.268, 4.536, 15.178], [-0.258, 1.493, 15.241], [-6.286, 3.038, 15.455], [-2.942, 6.094, 15.518], [-2.013, 3.034, 17.057], [-7.203, 6.079, 17.022], [-4.612, 1.513, 17.42], [-4.609, 4.564, 17.441], [-1.347, 6.078, 18.087], [-7.887, 3.039, 18.084], [-3.685, 6.088, 19.786], [-5.537, 3.029, 19.778], [-6.798, 6.091, 19.784], [-2.421, 3.024, 19.805], [-1.327, 6.079, 21.502], [-7.889, 3.037, 21.502], [-4.604, 1.507, 22.123], [-4.621, 4.563, 22.122], [-7.227, 6.088, 22.562], [-1.996, 3.046, 22.574], [-6.306, 3.008, 24.022], [-2.894, 6.085, 24.044], [-0.314, 1.51, 24.458], [-0.3, 4.568, 24.433], [-5.637, 6.076, 25.107], [-3.567, 3.087, 25.11]]}}], "notes_on_the_results": {"notes": ["at electron barriers under 0.11 eV the Fermi level is inside r²SCAN's own conduction band, whose electrons may hold the barrier up", "in its cell the two crystals have mixed, so the interface isn't abrupt: the barrier there is that of the mixed layer found, and not of the contact's own crystal and face, and the interface energy includes the heat of that reaction, as far as this thin cell and short search let it go", "the search could add or remove atoms at the chemical potentials given, as if from a reservoir, and the interface energy includes what that gained; had the two crystals been their only source, with pure elements left over, the same cells would give 0.00 J/m², or less if those elements reacted in turn"]}, "run_times": ["structure search with the learned potential PET-MAD (85 atoms): 619 s on 16 vCPUs (AMD EPYC).", "r²SCAN relaxation in our DFT code (85 atoms): 126 s on 16 vCPUs (AMD EPYC).", "r²SCAN single point in our DFT code (85 atoms): 233 s on 16 vCPUs (AMD EPYC)."]}